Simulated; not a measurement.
{"formula": "HfAl", "space_group": "Cmcm", "property": "pair of antisites", "of": {"defect": "Al and Hf on each other's sites", "charge": 0}, "method": {"name": "r²SCAN supercell, relaxed in a fixed cell", "program": "dft", "known_error": "It wasn't checked against measurement; in our tests larger cells changed it by up to 0.52 eV, and may change it by more where the two atoms aren't neighbours or leave their sites."}, "notes": ["Two nearby atoms of unlike elements, from among Al and Hf, were exchanged in a supercell of 48 atoms that repeats every 9.7 Å, and all atoms were relaxed in the fixed cell.", "The values leave out spin–orbit coupling."], "caution": "The crystal's structure or ground state is in some doubt; see the notes after the results.", "values": {"energy_to_exchange_two_nearby_atoms_eV": 2.24}, "structure": {"cell": {"a": 3.25, "b": 10.818, "c": 4.272}, "sites": [["Hf", "4c", 0, 0.1627, 0.25], ["Al", "4c", 0, 0.4298, 0.25]], "relaxed_in": "r²SCAN", "starting_structure": "a calculated one from the Materials Project"}, "ground_state": {"method": "r²SCAN", "program": "dft", "energy_above_hull_meV_per_atom": 20, "magnetic_order": "none"}, "notes_on_the_results": {"notes": ["The cheapest pair is Al–Hf (2.86 Å), whose exchange takes 2.24 eV.", "The mean distance to the atoms that were nearest to each site goes from 2.80 to 2.87 Å with Hf on Al's site (4 Hf and 3 Al, which end at 2.71 to 3.01 Å) and from 2.91 to 2.96 Å with Al on Hf's site (1 Hf and 6 Al, which end at 2.62 to 3.34 Å). Those atoms are each site's nearest before the swap, and needn't be so afterwards.", "One Al lies 5.9 Å away, about as far as the supercell reaches, yet its bond to one Hf, which is 4.3 Å from the defect, goes from 3.00 to 3.10 Å. So the distortion may be that of the defect and its copies together, and a lone one's may differ. A learned potential (PET-OMat) gave DFT its first guesses, and found no other low minimum by pushing the atoms around this pair, leaving aside any in which it goes back. Also relaxed: Al–Hf (3.00 Å), 0.08 eV higher; Al–Hf (2.89 Å), 0.09 eV higher.", "The remaining notes are on the crystal's structure and ground state.", "Learned potentials relaxed some other structures of this formula and put them higher, and DFT didn't calculate them, so one may still be lower."]}, "run_times": {"this_property": ["The learned potential PET-OMat, relaxations of a supercell with an antisite pair (48 atoms, 3 defect positions): 37 s on 16 vCPUs (AMD EPYC).", "r²SCAN relaxation in a fixed cell, 4 runs (48 atoms, 3×3×3 k-mesh): from 32 s (6 steps) to 60 s (5 steps) on 16 vCPUs, summing to 3.4 min.", "r²SCAN single point, 2 runs (4 atoms): 4 s (324 k-points) and 19 s (2,160 k-points) on 4 vCPUs.", "r²SCAN single point, 3 runs (48 atoms, 180 k-points): 95 s to 3.6 min each on 16 vCPUs (AMD EPYC), summing to 7.0 min.", "Together these used 3.0 vCPU-hours.", "Its runs, timed or not, include those on the perfect crystal."]}}